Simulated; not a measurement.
{"formula": "Ga3Cm(BO3)4", "space_group": "R32", "property": "electric field gradients and quadrupole couplings", "method": {"name": "r²SCAN", "program": "dft", "known_error": "In our tests on 74 crystals, none a known magnet or with a U, 83 quadrupole couplings lay typically 10% from the measured ones, but small ones can be far off, and in four salts with nearly degenerate d orbitals Fe's Mössbauer splittings were mostly 1.6 to 3 times too large."}, "notes": ["The gradients are for atoms at rest. Vzz is the tensor's principal value of largest size. A coupling is the size of eQVzz/h, for the isotope's tabulated quadrupole moment Q (Stone, IAEA, INDC(NDS)-0833, 2021). A site's number counts its element's sites in the structure's order.", "Spin–orbit coupling is left out, which can move the gradients at and beside Cm. In our tests it moved some heavy elements' by next to nothing, and Bi's in Bi₂Se₃ by over half.", "The gradients are those of the magnetic state, whose order, uneven filling of the orbitals or slight distortion can give a site a gradient or an asymmetry that the structure's symmetry forbids. Where it makes a site's atoms differ, the largest is given. An NQR line leaves out the hyperfine field of that order, which would split it.", "The remaining notes are on the crystal's structure and ground state.", "Nearly all the compounds of Cm from which the hull is built are copies of like elements' compounds, so a missing competing phase is likelier than usual.", "The gap in r²SCAN is typically 20 to 30% too narrow, by our tests.", "With spin–orbit coupling a gap in r²SCAN is usually too narrow, so it needn't be nearer the real one than the gap without.", "r²SCAN can choose the wrong magnetic order, or give one to a crystal that really has none."], "caution": "Some of these results are doubtful; see the notes after them.", "structure": {"cell": {"a": 9.5, "c": 7.491}, "sites": [["Ga", "9d", 0.4479, 0, 0], ["Cm", "3a", 0, 0, 0], ["B", "3b", 0, 0, 0.5], ["B", "9e", 0.555, 0, 0.5], ["O", "9e", 0.1456, 0, 0.5], ["O", "9e", 0.4094, 0, 0.5], ["O", "18f", 0.028, 0.8126, 0.187]], "relaxed_in": "r²SCAN", "starting_structure": "a guess, made by putting other elements into another crystal's structure, with its cell estimated from like compounds, by learned potentials and a fit to DFT's volumes"}, "values": {"sites": {"Ga": {"Vzz_1e21_V_per_m2": -1.08, "asymmetry": 0.62, "Vzz_axis": "at 45° to its shortest bond (to O)", "isotope": "69Ga", "quadrupole_coupling_size_MHz": 4.48, "highest_NQR_line_MHz": 2.38}, "Cm": {"Vzz_1e21_V_per_m2": null}, "B1": {"Vzz_1e21_V_per_m2": 2.85, "asymmetry": 0.0, "isotope": "11B", "quadrupole_coupling_size_MHz": 2.8, "highest_NQR_line_MHz": 1.4}, "B2": {"Vzz_1e21_V_per_m2": 2.75, "asymmetry": 0.08, "isotope": "11B", "quadrupole_coupling_size_MHz": 2.7, "highest_NQR_line_MHz": 1.35}, "O1": {"Vzz_1e21_V_per_m2": -9.6, "asymmetry": 0.39, "isotope": "17O", "quadrupole_coupling_size_MHz": 5.94, "highest_NQR_line_MHz": 1.73}, "O2": {"Vzz_1e21_V_per_m2": -6.91, "asymmetry": 0.63, "isotope": "17O", "quadrupole_coupling_size_MHz": 4.28, "highest_NQR_line_MHz": 1.2}, "O3": {"Vzz_1e21_V_per_m2": -7.13, "asymmetry": 0.93, "isotope": "17O", "quadrupole_coupling_size_MHz": 4.42, "highest_NQR_line_MHz": 1.18}}}, "ground_state": {"method": "r²SCAN", "program": "dft", "energy_above_hull_meV_per_atom": 6, "magnetic_order": "ferromagnetic", "kind_of_order_is_decided_in_this_method": false}, "notes_on_the_results": {"notes": ["In 10²¹ V/m², Vzz comes out as −22.8 (asymmetry 0.00) at Cm. That isn't given as a value, since the f shell may be partly filled, and this calculation can't be relied on for which of its orbitals are filled.", "By Löwdin's projections, Ga's p orbital along the axis of Vzz holds 0.43 electrons, and the two across it 0.40 each on average. These counts move charge from anions to cations, so they compare only between sites with like neighbours, and to about 0.03 electron. In our tests an imbalance of under 0.2 electron followed the gradient poorly.", "Where the asymmetry is near 1, Vzz's sign and axis say little.", "The remaining notes are on the crystal's structure and ground state.", "The magnetic order is undecided, since the lowest states are too close to rank with confidence.", "The gap depends on the order: in r²SCAN and on the same k-points, another state, with opposed spins and no net moment, has a gap that is 0.09 eV wider."]}, "run_times": {"this_property": ["r²SCAN single point with electric field gradients (20 atoms, 6×6×6 k-mesh, spin-polarised): 33 s on 16 vCPUs (Intel Xeon).", "r²SCAN single point (20 atoms, 6×6×6 k-mesh, spin-polarised): 42 s on 16 vCPUs (Intel Xeon).", "Together these used 20 vCPU-minutes."]}}